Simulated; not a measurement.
{"formula": "LuNbO4", "space_group": "I4_1/a", "property": "point defect", "of": {"defect": "Mg on Lu's site"}, "method": {"name": "HSE06 supercell at one k-point, with the atoms held where r²SCAN left them after a search in PBEsol, and corrected for its size", "program": "VASP 6.6.1, with our DFT code for the band gap and the permittivities, and pydefect 0.10.1 for the correction"}, "notes": ["Charges from +1 to −1 were calculated, in a supercell of 60 atoms whose images lie 9.8 Å apart. There, at one mean-value k-point, away from Γ, VASP relaxed ten defect structures with PBEsol, and then, with r²SCAN, the best at each charge that the defect held. A relaxation stops, often at its first step in the second functional, once it is predicted to gain under 4 meV more in the first or 8 meV in the second, and that gain is counted. One that runs out of steps may have up to 50 meV left. The size correction (after Kumagai and Oba) uses a static permittivity of 15 to 23 by axis.", "This Mg has no valence electron left to give once the defect's charge is −1, so at +1 the further holes are on the host's atoms. Only the nearest neighbours are listed, so longer bonds may be left out.", "In such a compound of Nb, HSE06's gap may be too wide as well as too narrow, and the levels' depths err with it.", "The remaining notes are on the crystal's structure and ground state.", "In a wide-gap oxide of Ti, V, Nb, Ta, Mo or W, the gap in r²SCAN is typically 0 to 15% below the measured edge of absorption, by our tests."], "caution": "Some of these results are doubtful; see the notes after them.", "values": {"host_band_gap_eV": 5.35, "stable_charges": [1, -1], "transition_levels": [{"charges": "+1/-1", "above_valence_band_eV": 1.18, "below_conduction_band_eV": 4.17}]}, "structure": {"origin_choice": 2, "cell": {"a": 5.134, "c": 10.816}, "sites": [["Lu", "4a", 0, 0.25, 0.125], ["Nb", "4b", 0, 0.25, 0.625], ["O", "16f", 0.1828, 0.0024, 0.2845]], "relaxed_in": "r²SCAN", "starting_structure": "a guess, made by putting other elements into another crystal's structure, and relaxing or resizing it with learned potentials"}, "ground_state": {"method": "r²SCAN", "program": "our DFT code", "energy_above_hull_meV_per_atom": 0, "magnetic_order": "none"}, "notes_on_the_results": {"notes": ["VASP then ran HSE06 on three of the defect's structures and on the perfect cell, with the atoms held. Those are the states that were stable in r²SCAN or might become so, and the hybrid hasn't tested any other charge. The valence-band top is the perfect cell's highest level, moved by r²SCAN's step from its k-point to the true top, and the gap of 5.4 eV is HSE06's by our DFT code.", "As the Fermi level rises through the gap, the defect's charge goes from +1 to −1. (+1/−1) lies 1.18 eV above the valence-band top and 4.17 eV below the conduction-band bottom. It takes more than one electron at once (negative U), and there the charge 0 lies 0.59 eV higher.", "Counting from the valence-band top, the study from r²SCAN's energies, in the same gap, has (+1/−1) at 1.06 eV.", "At a charge of −1, it has 8 O at 2.22 to 2.42 Å, where Lu had 8 O at 2.29 to 2.34 Å. At a charge of +1, it has 7 O at 2.08 to 2.53 Å, where Lu had 8 O at 2.29 to 2.34 Å (of which 1 O is now 2.75 Å away), and lies 0.4 Å off the site, and one O atom has moved 1.1 Å off its site, and two O have formed a bond of 1.48 Å.", "At a charge of +1, HSE06 leaves a force of 1.1 eV/Å, net of any in the perfect cell, on an atom, so that state might gain up to some tenths of an eV by relaxing.", "Another form of this crystal is 2 meV per atom lower, so this one may be unstable to a distortion that this supercell can't hold."], "on_the_method": {"known_error": "Only two deep acceptors' levels were checked, which were 0.06 and 0.13 eV deeper than measured."}}, "run_times": {"this_property": ["Our DFT code, r²SCAN single point (12 atoms, 75 k-points): 7 s on 4 vCPUs (AMD EPYC).", "Our DFT code, HSE06 single point with band energies (12 atoms, 32 k-points, bands at 2 k-points): 26 s on 16 vCPUs (AMD EPYC).", "Our DFT code, r²SCAN single point with band energies (12 atoms, 128 k-points, bands at 4 k-points): 8 s on 4 vCPUs (AMD EPYC).", "Our DFT code, r²SCAN DFPT Γ-point phonons, permittivity and Born charges with their ground state (12 atoms, 75 k-points, further k-points of its own for the field's response): 24 s on 16 vCPUs (AMD EPYC).", "pydefect, finite-size charge corrections, 19 runs: 2 to 4 s each on 4 vCPUs (AMD EPYC), summing to 53 s.", "Its runs, timed or not, include those on the perfect crystal, and the semilocal search for the defect's structures."]}}